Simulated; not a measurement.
{"formula": "VFeGaC", "space_group": "P-3m1", "property": "Bader charges", "method": {"name": "r²SCAN, with Bader's analysis of the density", "program": "our DFT code", "known_error": "In our tests on over 100 crystals, our DFT code's and VASP's mean charges of an element differed by 0.01 e in the median, and by about 0.3 e at most, in perchlorates, where our DFT code's match a calculation with all the electrons."}, "notes": ["Sites are numbered by element in the order of the structure's list, and are given only where an element's atoms differ by 0.05 e or more.", "A Bader charge is not an oxidation state: in a salt it's usually smaller, and in an alloy it also counts how the atoms share the space.", "Our own script averages the atoms' charges, and gives any maximum of the density on a bond between two like atoms of a non-metal or metalloid to those atoms.", "Electrons between the atoms, as in an electride, count as an atom's unless the density has a maximum there.", "The remaining notes are on the crystal's structure and ground state.", "r²SCAN puts the magnetic metals Cr, Fe and Co too low in energy beside many of their compounds, so one that has been made can seem unstable, most of all where that element is among its competing phases.", "r²SCAN can give a metal moments that are too large, or that the real one lacks, and can choose the wrong order."], "caution": "The crystal's structure or ground state is in some doubt; see the notes after the results.", "values": {"mean_charges_e": {"V": 1.21, "Fe": 0.62, "Ga": -0.35, "C": -1.48}, "charges_of_unlike_sites_e": {"C1": -1.78, "C2": -1.18}, "mean_basin_volumes_Å3": {"V": 9.3, "Fe": 9.8, "Ga": 16.2, "C": 9.6}}, "structure": {"cell": {"a": 2.889, "c": 12.434}, "sites": [["V", "2d", "1/3", "2/3", 0.0896], ["Fe", "2d", "1/3", "2/3", 0.4187], ["Ga", "2d", "1/3", "2/3", 0.742], ["C", "1a", 0, 0, 0], ["C", "1b", 0, 0, 0.5]], "relaxed_in": "r²SCAN", "starting_structure": "a calculated one from the Open Quantum Materials Database"}, "ground_state": {"method": "r²SCAN", "program": "our DFT code", "energy_above_hull_meV_per_atom": 129, "magnetic_order": "antiferromagnetic"}, "notes_on_the_results": {"notes": ["The remaining notes are on the crystal's structure and ground state.", "In its magnetic order, a distortion shifts atoms by up to 0.03 Å, which is averaged out in the structure that is given."]}, "run_times": {"this_property": ["Our DFT code, r²SCAN single point with Bader charges (32 atoms, 400 k-points, spin-polarised): 6.5 min on 16 vCPUs (Intel Xeon)."]}}